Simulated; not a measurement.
{"formula": "Ag2CdSiTeSe3", "space_group": "Cm", "property": "point defect", "of": {"defect": "Ni on Cd's site"}, "method": {"name": "r²SCAN+rVV10 supercell at one k-point, searched from several starting structures in PBEsol, corrected for its size, and set against HSE06's band edges", "program": "VASP 6.6.1, with our DFT code for the band edges and the permittivity, and pydefect 0.10.1 for the correction", "known_error": "Twenty-nine levels of Ti to Cu, nearly all in tetrahedral semiconductors, were 0.2 eV from measured ones on average, but both in gaps of over 3.5 eV were 0.8 too high; formation energies were 0.5 eV off for Schottky and Frenkel pairs, nearly all in halides, and a like calculation of neutral oxygen vacancies was 0.8 eV off."}, "notes": ["Charges from +2 to −2 were calculated, in a supercell of 48 atoms whose images lie 11.1 Å apart. There, at one mean-value k-point, away from Γ, VASP relaxed 24 defect structures with PBEsol, and then, with r²SCAN+rVV10, the best at each charge that the defect held. A relaxation stops, often at its first step in the second functional, once it is predicted to gain under 4 meV more in the first or 8 meV in the second, and that gain is counted. One that runs out of steps may have up to 50 meV left. The size correction (after Kumagai and Oba) uses a static permittivity of 9.7 to 11.2 by axis.", "Where Ni has a partly filled d or f shell, its levels are less sure, since r²SCAN misplaces such a shell.", "The remaining notes are on the crystal's structure and ground state.", "r²SCAN+rVV10 puts Cu's and Ag's filled d levels too high, so such a compound's gap is typically 0.6 to 1.1 eV too narrow, and can close."], "caution": "Some of these results are doubtful; see the notes after them.", "values": {"host_band_gap_eV": 1.21, "stable_charges": [0, -1], "transition_levels": [{"charges": "0/-1", "above_valence_band_eV": 0.81, "below_conduction_band_eV": 0.4}], "formation_energy_with_fermi_level_at_valence_band_top_eV": {"+1": 0.94, "0": 0.71, "-1": 1.52, "-2": 3.52}, "formation_energy_with_fermi_level_in_mid_gap_eV": 0.71, "growth_for_these_energies": {"favours_the_defect": "most", "chemical_potentials_from_elements_at_0_K_eV": {"Ni": -0.44, "Cd": -1.11}, "in_equilibrium_with": ["the phases into which the crystal would decompose, in its place", "solid Ag₂Te from the Materials Project", "solid SiSe₂ (structure by analogy)", "solid Cd₄SiSe₆ from the Materials Project", "solid Ni₂Si from the Materials Project", "solid NiTe₂ from the Materials Project", "solid Ag₈SiSe₆ from Alexandria"]}, "unpaired_electrons": {"0": 2, "-1": 1}, "capture_of_a_carrier": {"charge_before": -1, "captures": "hole", "zero_phonon_line_eV": 0.81, "relaxation_energy_eV": 0.12, "mean_phonon_energy_meV": null, "huang_rhys_factor": null, "classical_barrier_to_nonradiative_capture_eV": null, "emission_peak_if_radiative_eV": 0.69, "emission_width_at_300_K_eV": 0.19}}, "structure": {"cell": {"a": 8.453, "b": 8.272, "c": 7.328, "beta": 124.04}, "sites": [["Ag", "4b", 0, 0.2284, 0], ["Cd", "2a", 0.4725, 0, 0.4823], ["Si", "2a", 0.965, 0, 0.4795], ["Te", "2a", 0.3234, 0, 0.7419], ["Se", "2a", 0.8543, 0, 0.7006], ["Se", "4b", 0.3675, 0.2787, 0.2518]], "relaxed_in": "r²SCAN+rVV10", "starting_structure": "a calculated one from the Open Quantum Materials Database"}, "ground_state": {"method": "r²SCAN+rVV10", "program": "our DFT code", "energy_above_hull_meV_per_atom": 62, "magnetic_order": "none"}, "notes_on_the_results": {"notes": ["Aligned by the mean electrostatic potential, HSE06's valence-band top lies 0.34 eV below r²SCAN+rVV10's, and its conduction-band bottom 0.22 eV above r²SCAN+rVV10's, whose gap is 0.65 eV with the supercell's settings. These values leave out spin–orbit coupling, which hardly changes the ground state's gap. Unless it is said below, a deep level stays put while those edges move, so its depth changes by that edge's shift.", "No positive state was found to be stable in the gap (though the crossing (+1/0) lies only 0.23 eV inside the valence band).", "At a charge of 0, with two unpaired electrons and 73% of the atoms' spin on one Ni, it has 3 Se at 2.42 to 2.47 Å and 1 Te at 2.56 Å, where Cd had 3 Se at 2.69 Å and 1 Te at 2.81 Å. At a charge of −1, with one unpaired electron and 89% of the atoms' spin on one Ni, it has 3 Se at 2.43 Å and 1 Te at 2.57 Å, where Cd had 3 Se at 2.69 Å and 1 Te at 2.81 Å.", "These energies put the crystal 62 meV per atom above its competing phases of other formulas, so it is taken as level with them, which narrows the chemical potentials' range or fixes them.", "At a charge of −1 the defect can capture a hole from the valence-band top, which frees 0.81 eV. The atoms then move, by 2.6 amu^½ Å in mass-weighted distance, and give 0.12 eV to phonons, so the emission peaks at 0.69 eV. Of that relaxation, 0.06 eV is the correction for the cell's size, mostly for the ions' polarisation beyond it. The motion and its forces are only those within the cell. They relax too little within the cell for the phonons' energy to be told from noise, but by a classical estimate the band is 0.19 eV wide at half its height at 300 K. As it came, that energy is 35 meV, for a Huang–Rhys factor of 3.5, which is only for information. The two states' parabolas cross 0.96 eV up, which is the classical barrier to capture without light. Any error in HSE06's gap passes into these energies. This isn't the light of a transition within Ni's own d or f shells, which wasn't calculated. With so little relaxation the barrier can't be told from noise either. In our tests in GaN, this method's emission peaks were 0.15 to 0.9 eV too low.", "No growth is in equilibrium with so unstable a crystal. Its own atoms' chemical potentials are on average 0.06 eV higher than those that are used, and one element's may be many times that, which would shift the formation energies, but not the levels.", "At a charge of +1, where it isn't stable, the last carriers may be the band's own, which only so small a cell holds near the defect. An electron that might trap itself beside it wasn't sought. Only the nearest neighbours are listed, so longer bonds may be left out."]}, "run_times": {"this_property": ["Our DFT code, r²SCAN single point, 2 runs (8 atoms): 11 s (45 k-points) and 22 s (180 k-points) on 4 vCPUs (AMD EPYC).", "Our DFT code, r²SCAN single point with band energies (8 atoms, 120 k-points, bands at 195 k-points): 22 s on 16 vCPUs (AMD EPYC).", "Our DFT code, r²SCAN single point with band energies, 2 runs (8 atoms, 120 k-points, bands at 15 k-points): 28 to 32 s each on 4 vCPUs (Intel Xeon).", "Our DFT code, HSE06 single point with band energies (8 atoms, 75 k-points, bands at 1 k-point): 80 s on 16 vCPUs (AMD EPYC).", "Our DFT code, r²SCAN single point with band energies (8 atoms, 100 k-points, bands at 4 k-points): 17 s on 4 vCPUs (AMD EPYC).", "Our DFT code, r²SCAN DFPT Γ-point phonons, permittivity and Born charges with their ground state (8 atoms, 180 k-points, further k-points of its own for the field's response): 2.6 min on 16 vCPUs (AMD EPYC).", "pydefect, finite-size charge corrections, 24 runs: 2 to 3 s each on 4 vCPUs, summing to 56 s.", "Its runs, timed or not, include those on the perfect crystal, and any on an element, but not those behind its hull of competing phases."]}}